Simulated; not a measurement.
{"formula": "ZnP2", "space_group": "P2_1/c", "property": "point defect", "of": {"defect": "Se on P's site", "site": ["P", "4e", 0.3756, 0.573, 0.7165]}, "method": {"name": "HSE06 supercell at one k-point, with the atoms relaxed from where r²SCAN left them after a search in PBEsol, and corrected for its size, with r²SCAN's changes of energy in a larger supercell of 96 atoms", "program": "VASP 6.6.1, with our DFT code for the band gap and the permittivities, and pydefect 0.10.1 for the correction", "known_error": "Twenty donors' levels were 0.13 eV from measured ones on average, but the eight deeper than 0.1 eV were 0.3 off and the worst 1.2; those tests had no larger supercell and no relaxation in the hybrid."}, "notes": ["Only the nearest neighbours are listed, so longer bonds may be left out. An element's sites are numbered in the order in which the structure lists them."], "caution": "Some of these results are doubtful; see the notes after them.", "values": {"host_band_gap_eV": 1.44, "stable_charges": [1, 0, -1], "transition_levels": [{"charges": "+1/0", "above_valence_band_eV": 0.73, "below_conduction_band_eV": 0.71}, {"charges": "0/-1", "above_valence_band_eV": 1.06, "below_conduction_band_eV": 0.37}], "capture_of_a_carrier": {"charge_before": 0, "captures": "hole", "zero_phonon_line_eV": 0.73, "relaxation_energy_eV": 0.32, "mean_phonon_energy_meV": 30, "huang_rhys_factor": 10.8, "classical_barrier_to_nonradiative_capture_eV": 0.13, "emission_peak_if_radiative_eV": 0.4, "emission_width_at_300_K_eV": 0.32}}, "structure": {"cell": {"a": 8.811, "b": 7.264, "c": 7.533, "beta": 102.34}, "sites": [["Zn", "4e", 0.082, 0.2471, 0.3945], ["Zn", "4e", 0.3923, 0.5962, 0.2243], ["P", "4e", 0.0766, 0.744, 0.8948], ["P", "4e", 0.2351, 0.5191, 0.44], ["P", "4e", 0.242, 0.5157, 0.9282], ["P", "4e", 0.3756, 0.573, 0.7165]], "relaxed_in": "r²SCAN", "starting_structure": "a calculated one from the Materials Project"}, "ground_state": {"method": "r²SCAN", "program": "our DFT code", "energy_above_hull_meV_per_atom": 0, "magnetic_order": "none"}, "notes_on_the_results": {"notes": ["Charges from +1 to −1 were calculated, in a supercell of 48 atoms whose images lie 10.3 Å apart. There, at one mean-value k-point, away from Γ, VASP relaxed 41 defect structures with PBEsol, and then, with r²SCAN, the best at each charge that the defect held. A relaxation stops, often at its first step in the second functional, once it is predicted to gain under 4 meV more in the first or 8 meV in the second, and that gain is counted. One that runs out of steps may have up to 50 meV left. The size correction (after Kumagai and Oba) uses a static permittivity of 9.7 to 10.9 by axis. Each of three sites of P had its own search through the charges. The numbers here are for the site P4, on which the defect costs least in r²SCAN, to within 0.05 eV, at a charge of 0. Of the four sites that P has, only three were calculated.", "VASP then relaxed the perfect cell and three of the defect's structures in HSE06, on the same lattice. The perfect cell's atoms moved by up to 0.02 Å, which gained 0.05 eV, and the defect's structures were given the same moves beforehand. The valence-band top is the perfect cell's highest level, moved by r²SCAN's step from its k-point to the true top. The gap of 1.44 eV is HSE06's by our DFT code on r²SCAN's structure, less the 0.01 eV by which relaxing narrowed it at the cell's k-point.", "With r²SCAN, VASP also relaxed the states that are stable or nearly so in a larger supercell, of 96 atoms whose images lie 12.6 Å apart, and corrected them likewise. That changed their energies by 0.00 eV at +1, −0.01 eV at 0 and +0.01 eV at −1. HSE06 wasn't run in that cell, and its energies at those charges are given the same changes.", "As the Fermi level rises through the gap, the defect's charge goes from +1 to 0, then −1. (+1/0) lies 0.73 eV above the valence-band top and 0.71 eV below the conduction-band bottom. (0/−1) lies 1.06 eV above the valence-band top and 0.37 eV below the conduction-band bottom.", "Counting from the valence-band top, the study from r²SCAN's energies, in HSE06's gap of 1.45 eV on r²SCAN's structure, has (+1/0) at 0.65 eV; (0/−1) at 1.04 eV.", "At a charge of +1, it has 2 P at 2.32 Å and 2 Zn at 2.51 to 2.61 Å, where P had 2 P at 2.20 Å and 2 Zn at 2.35 to 2.41 Å. At a charge of 0, with one unpaired electron and 71% of the atoms' spin on two P and one Se, it has 2 P at 2.38 to 2.44 Å and 2 Zn at 2.47 to 2.55 Å, where P had 2 P at 2.20 Å and 2 Zn at 2.35 to 2.41 Å. At a charge of −1, it has 2 Zn at 2.45 to 2.53 Å and 2 P at 2.45 to 2.52 Å, where P had 2 P at 2.20 Å and 2 Zn at 2.35 to 2.41 Å, and lies 0.3 Å off the site.", "The defect's own relaxation in HSE06 gained 0.01 eV at +1, 0.01 eV at 0 and 0.02 eV at −1.", "At a charge of 0 the defect can capture a hole from the valence-band top, which frees 0.73 eV. The atoms then move, by 2.8 amu^½ Å in mass-weighted distance, and give 0.32 eV to phonons, so the emission peaks at 0.40 eV. By the forces that set off that motion, the phonons' mean energy is 30 meV, and so the Huang–Rhys factor is 11. That makes the band 0.23 eV wide at half its height in the cold, and 0.32 eV at 300 K. The two states' parabolas cross 0.13 eV up, which is the classical barrier to capture without light. Any error in HSE06's gap passes into these energies. Stiff modes rule the phonons' mean energy, so the Huang–Rhys factor is a lower bound. In our one test, HSE06 put the emission of C in GaN 0.6 eV too low.", "The levels on the other sites are only for information, and are from r²SCAN's energies in the first supercell, counted from HSE06's valence-band top. On P1 it costs 0.05 eV more in mid-gap, and has (+1/−1) at 1.01 eV. On P3 it costs 0.06 eV more in mid-gap, and has (+1/0) at 0.81 eV; (0/−1) at 1.36 eV.", "Another form of this crystal is 1 meV per atom lower, so this one may be unstable to a distortion that this supercell can't hold.", "The remaining notes are on the crystal's structure and ground state.", "At its size, the gap in r²SCAN is typically 20 to 40% too narrow, by our tests, and can be under half the real one."]}, "run_times": {"this_property": ["Our DFT code, r²SCAN single point (24 atoms, 24 k-points): 12 s on 4 vCPUs (AMD EPYC).", "Our DFT code, HSE06 single point with band energies (24 atoms, 36 k-points, bands at 2 k-points): 2.0 min on 32 vCPUs (AMD EPYC).", "Our DFT code, r²SCAN single point with band energies (24 atoms, 40 k-points, bands at 4 k-points): 10 s on 16 vCPUs (AMD EPYC).", "Our DFT code, r²SCAN DFPT Γ-point phonons, permittivity and Born charges with their ground state (24 atoms, 54 k-points, 250-point k-mesh for the density and further k-points of its own for the field's response): 8.6 min on 16 vCPUs (AMD EPYC).", "pydefect, finite-size charge corrections, 44 runs: 2 to 3 s each on 4 vCPUs, summing to 99 s.", "Its runs, timed or not, include those on the perfect crystal, and the semilocal search for the defect's structures."]}}